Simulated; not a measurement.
{"defect": "a dangling bond on O, backed by one Si", "passivant": "F in place of the O", "place": "3.7 Å into the amorphous SiO₂ from interface 1, Si(001) under SiO₂", "stack": "SiO₂ on Si(001)", "series": ["one dangling bond's passivants (at H141, a dangling bond on O, backed by one Si) in a stack of SiO₂ on Si(001), by the passivant"], "model": "The clean cell has 258 atoms and is 12.2 × 12.2 Å in the plane. It repeats 18 Å of Si and 12 Å of amorphous SiO₂, with no vacuum. In the plane the Si has r²SCAN's lattice constant (a = 5.444 Å). The film is one small, fully bonded network of about 2.3 g/cm³, which stands in for the glass. The channel's atoms with one, two and three bonds to O number 2, 6 and 2 at interface 1, and 4, 5 and 2 at interface 2. The cell is one of 48 networks that were annealed by switching bonds under a model of springs, with six H atoms on chosen sorts of site. The learned potential PET-MAD relaxed the lowest, and r²SCAN chose among eight for a low energy, a clean gap, a small field in the channel and a usual density. The cell was aged until 47 anneals and pushes with PET-MAD proposed nothing that r²SCAN put 0.01 eV lower. r²SCAN then relaxed its atoms and its period. A real interface has many local structures, and this is only one.", "method": "Plane-wave PAW DFT in our DFT code, with waves that fade out about a cutoff of 510 eV and end at 561, the one k-point (¼, ¼, ¼) and 0.01 eV of Gaussian smearing. The meta-GGA r²SCAN and the screened hybrid HSE06 each relaxed all the atoms, at a fixed lattice. The learned potential PET-MAD, which knows no charge, relaxed 10 starts of the bare defect and 12 with the passivant, and proposed their forms. Rough neutral single points, and then the relaxed states' orbitals, suggested which charges could be stable with the Fermi level between about -1.6 and 2.7 eV on HSE06's scale below. No charge past ±4 was tried, nor past ±2 in a cell that differs from the clean one only by an O atom or an added H. r²SCAN relaxed the likeliest forms, and any that were built by rule, with the charge 0 or −1 when bare and 0 with the passivant. For the bare neutral, HSE06 also had three starts with the O pushed 0.45 Å aside. HSE06 relaxed the lowest of them, and further starts. Each charge's lowest state was then solved again with a free spin and a search for lower electronic states. A charge counts only if it stays at the defect, and its periodic images are removed by this study's own solution of Komsa and Pasquarello's model for layered dielectrics. The single points are only of the charges that HSE06 holds. So small a cell can't show a shallow level. A layer's band edges are calculated apart, in the same functional on a k-mesh, and lined up by the potential at its inner atoms. They are the bulk material's, and lack a thin layer's confinement, though a monolayer's are those of the lone sheet. A crystal's have r²SCAN's shift from spin–orbit coupling, which nothing else has, and a glass's lie in the tails of its bands. No energy has vibrations or temperature.", "known_errors": "Against 10 measured activation energies of H₂'s reaction with dangling bonds and of the H's loss, with zero-point terms, HSE06 was 0.35 eV off on average (16% of their size). That missed our marks, but beat predicting no change between like cases. The others' mean misses were: HISS 0.36 eV (17%), r²SCAN 0.39 eV (18%). At the Si and Ge of a channel, its barriers counted from H₂ in the gas were on average 0.33 eV too low (21%), and its energies to free an H atom 0.48 eV too high (18%). Some of the measured barriers count from H₂ dissolved in the oxide, which could move that first error by 0.1 eV (6%) either way. Those are all in Si, SiGe, SiC or SiO₂, and no other material's, passivant's or step's energy was checked. r²SCAN's anharmonic X–H stretches were on average 2.6% from 12 measured ones, some of them on free surfaces. That failed our check, as it did no better between like cases than predicting no change. Against 10 measured levels of dangling bonds at Si and SiC under SiO₂, HSE06 was 0.58 eV off on average (28% of the gap). That failed our check, as it did no better between like cases than predicting no change. On Si its +1/0 levels were on average 0.31 eV too low (28%), and its 0/−1 levels 0.13 eV too high (12%). On SiC those of a C adatom over a second-layer C, which may not be the measured centre, were 2.01 eV too high (62%). Against 46 measured levels of main-group defects in bulk crystals, placed in the middle of such stacks' channels, HSE06 gave a value for 43, and was 0.13 eV off on average (7% of the gap). That missed our marks, but beat predicting no change between like cases. Against 24 measured levels of transition metals placed likewise, HSE06 was 0.18 eV off on average (13% of the gap). That passed our check. Against 9 measured levels in insulators, which are less surely assigned, HSE06 gave a value for 7, and was 0.54 eV off on average (8% of the insulator's calculated gap), mostly too low. That missed our marks, but beat predicting no change between like cases. Against 36 measured valence offsets at insulators, HSE06 was 0.73 eV off on average (36% of their size), mostly too low. That missed our marks, but beat predicting no change between like cases. HSE06's isotropic hyperfine couplings were a median of 22% from 9 measured ones. That missed our marks, but beat predicting no change between like cases. This stack's HSE06 barrier for holes from Si into amorphous SiO₂, as a mean over its interfaces, is 0.74 eV (17%) under the median of 4 laboratories' measurements. This stack's HSE06 barrier for electrons from the valence edge of Si into amorphous SiO₂, as a mean over its interfaces, is 0.49 eV (12%) under the median of 2 laboratories' measurements. A 4×4 k-mesh moved r²SCAN's formation energies of seven defects by up to 0.03 eV (about 1%) in a stack on Si that is 12 Å wide, and a Si vacancy's by 0.18 eV (about 5%) in one of 11 Å. The search for forms had one round unless the method says two, and it can miss a lower one, above all in a glass. After one round, a harder search put some charge over 0.1 eV lower in r²SCAN in 18 of 70 random defects, by 0.55 eV on average (19% of those formation energies) and up to 1.3. After two, a third round did so in 8 of 50 others, by 0.47 eV on average (23% of those formation energies) and up to 1.0. A state with fewer than two unpaired electrons had our DFT code's light search for lower electronic states, and its standard one lowered none of 180 such states. In 139 defects, VASP's r²SCAN levels on the same structures differed by 0.02 eV on average (0.8% of the first layer's HSE06 gap). In 73 cases drawn at random, a wider search from another seed found a passivated form over 0.1 eV lower in r²SCAN for 21, by up to 3.44 eV (74% of its binding energy). In 69 cases, VASP's r²SCAN binding energy on the same structures differed by 0.03 eV on average (0.5%).", "notes": ["Bare: The defect may have further levels in its own layer's wider gap, since a charge whose orbital lies in the bands of Si can't be kept on it here.", "Bare: At a level outside the gap of Si, one of the two charges would in time give its carrier to those bands. It stays at the defect here, since this thin cell's gap is wider or its own atoms hold it.", "With the passivant: No other charge was run, as no form had an orbital at the defect that could take one in that range. This cell can't show a shallow level.", "With the passivant: The defect may have further levels in its own layer's wider gap, since a charge whose orbital lies in the bands of Si can't be kept on it here.", "Bare: In a separate study, in a cell of twice the area, charge 0 didn't stay at the defect or gave no result, so it may be bound only by the small cell."], "conventions": "Edges, levels and orbitals count from each functional's own valence edge of Si, where that layer comes nearest to the bare defect. A built-in field makes that edge vary with depth, which moves any energy that changes the charge. A binding energy is what it takes to remove the passivant, and a reaction energy is negative where passivation gives energy off. An energy at an edge or at mid-gap has the Fermi level there in Si, and each defect in its lowest held charge. Atoms keep their numbers in the clean stack, added ones follow those, and z runs across the layers. Each near atom is at its periodic image nearest the defect, so a bond may cross the cell's edge. An IAO charge is an atom's charge in our DFT code's intrinsic atomic orbitals.", "band_edges_eV": {"HSE06": {"Si": {"valence": 0.0, "conduction": 1.13}, "amorphous SiO₂": {"valence": -3.67, "conduction": 3.81}}, "HISS": {"Si": {"valence": 0.0, "conduction": 1.41}, "amorphous SiO₂": {"valence": -4.17, "conduction": 4.38}}, "TASK": {"Si": {"valence": 0.0, "conduction": 1.0}, "amorphous SiO₂": {"valence": -3.46, "conduction": 5.04}}, "r²SCAN": {"Si": {"valence": 0.0, "conduction": 0.76}, "amorphous SiO₂": {"valence": -3.08, "conduction": 3.29}}, "G₀W₀ from HSE06, in the bulk crystal, on HSE06's scale, with no like correction to the defect's levels": {"known_error": "G₀W₀'s edges aren't shown to be better than the hybrids'. It has no vertex terms or vibrations, its gap of Si is 1.41 eV, or 26% over the 1.12 measured at room temperature, and a start from r²SCAN made seven crystals' gaps 6 to 15% narrower.", "Si": {"valence": -0.55, "conduction": 0.86}}}, "reaction_energy_at_mid-gap_eV": {"exchanging atoms with F₂ molecules and O₂ molecules": {"HSE06": -2.5, "HISS": -2.65, "r²SCAN": -2.31}}, "effect on the gap of Si": {"bare, it has the charge −1 across the gap, as a fixed charge or an ionised acceptor; with the passivant, it is neutral across the gap": ["HSE06", "HISS", "r²SCAN"]}, "lowest_held_charges_as_the_Fermi_level_rises_through_that_gap": {"bare": {"HSE06": ["−1"], "HISS": ["−1"], "TASK": ["−1"], "r²SCAN": ["−1"]}, "passivated": {"HSE06": ["0"], "HISS": ["0"], "r²SCAN": ["0"]}}, "charge_transition_levels_eV": {"bare": {"0/−1": {"HSE06": -0.79, "HISS": -0.53, "TASK": -0.93}}, "passivated": "No deep level was found."}, "agreement_of_the_functionals": {"all_give_the_reaction_with_the_elements_one_sign": true, "all_give_one_effect_on_the_gap": true}, "bare_at_mid-gap_in_HSE06": [{"charge": "−1", "net_spin_moment_mu_B": 0, "atoms": [{"atom": "O140", "bonds_angstrom": {"Si165": 1.584, "Si149": 1.814}, "bond_angles_degrees": [138.7], "iao_charge": -0.94, "iao_charge_in_the_clean_stack": -0.85}], "new_bonds_angstrom": {"O140–Si149": 1.81}, "largest_move_of_a_host_atom_angstrom": {"within 5 Å": 1.25, "beyond": 0.64}, "included_correction_for_periodic_images_eV": 0.16}], "passivated_in_HSE06": [{"charge": "0", "net_spin_moment_mu_B": 0, "atoms": [{"atom": "F259", "bonds_angstrom": {"Si165": 1.573}, "iao_charge": -0.54}], "new_bonds_angstrom": {"Si165–F259": 1.57}, "largest_move_of_a_host_atom_angstrom": {"within 5 Å": 0.08, "beyond": 0.07}, "included_correction_for_periodic_images_eV": 0.0, "near_atoms_angstrom": {"F259": [0.0, 0.0, 0.0], "Si165": [-1.19, -1.02, -0.14], "O243": [-2.55, -0.27, 0.24], "O200": [-0.93, -2.28, 0.82], "O225": [-1.28, -1.55, -1.65], "O251": [1.99, -1.3, -1.73], "H139": [0.39, 3.04, -1.2], "O241": [2.49, 2.18, -0.1], "O252": [3.28, -0.25, 0.37], "Si149": [2.95, -1.6, -0.45], "O212": [-0.59, -1.28, 3.2], "O193": [2.26, -2.72, 0.49], "Si142": [-0.64, -2.65, 2.36], "O223": [-2.64, 1.21, 2.41], "Si152": [-3.52, 0.29, 1.4], "Si167": [3.49, 1.3, 0.78], "Si138": [1.72, 3.44, -0.75]}}], "run_times": ["r²SCAN relaxation in our DFT code, 8 runs (257 to 258 atoms): 63 to 459 s each on 16 vCPUs (AMD EPYC).", "search of the defect's forms with the learned potential PET-MAD, 2 runs (257 atoms): 239 to 249 s each on 16 vCPUs (AMD EPYC).", "r²SCAN single point with a search for lower states in our DFT code, 3 runs (257 to 258 atoms): 115 to 138 s each on 16 vCPUs (AMD EPYC).", "r²SCAN rough single points on the proposed forms in our DFT code, 3 runs (257 atoms): 21 to 88 s each on 16 vCPUs (AMD EPYC).", "HSE06 relaxation in our DFT code, 5 runs (257 to 258 atoms): 20 to 125 s each on one H100.", "HSE06 single point with a search for lower states in our DFT code, 2 runs (257 to 258 atoms): 33 to 34 s each on one H200.", "HSE06 relaxation in our DFT code, 3 runs (257 atoms): 16 to 136 s each on one H200.", "HSE06 single point with a search for lower states in our DFT code (257 atoms): 68 s on one H100.", "HISS single point with a search for lower states in our DFT code (257 atoms): 69 s on one H100.", "HISS single point with a search for lower states in our DFT code, 3 runs (257 to 258 atoms): 53 to 61 s each on one H200.", "TASK single point with a search for lower states in our DFT code (257 atoms): 35 s on one H100.", "TASK single point with a search for lower states in our DFT code (258 atoms): 103 s on 16 vCPUs (AMD EPYC).", "TASK single point with a search for lower states in our DFT code (257 atoms): 11 s on one H200.", "r²SCAN relaxation in our DFT code (258 atoms): 17 s on one H200.", "HSE06 relaxation in our DFT code (257 atoms): 231 s on 16 vCPUs (AMD EPYC).", "HSE06 single point with a search for lower states in our DFT code (257 atoms): 515 s on 32 vCPUs (AMD EPYC)."]}